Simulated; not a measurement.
{"formula": "Ti4GaC3", "space_group": "P6_3/mmc", "property": "phonon spectrum", "method": {"name": "harmonic phonons by finite displacements in r²SCAN", "program": "The DFT code for the forces and phonopy 4.13 for the interpolation, with our own scripts for the force constants and sums", "known_error": "In our tests on crystals that r²SCAN makes metals without moments, the entropy at 298 K was typically 2% from the measured one and at worst 13% too low (13 crystals), the highest optical frequency at Γ, without any longitudinal shift, typically 4% and at worst 14% (14), and the zone's boundary wasn't tested."}, "notes": ["The force constants are from frozen waves at 8 distinct wavevectors, on a superlattice that is at least 12 Å across. The softest waves were calculated again with more k-points.", "The electrons are smeared by 0.15 eV, which weakens any anomaly that comes from the Fermi surface.", "The sums over the modes are given whether or not the crystal survives to each temperature, and leave out anharmonicity, thermal expansion and the electrons' part.", "The k-points can move a metal's low modes far: in our tests a denser mesh raised one by half in one metal, and made a large imaginary one real in another.", "An instability that the Fermi surface causes between the calculated wavevectors could be missed, as could a weak one to a uniform strain.", "The Debye temperature is that of a Debye spectrum with the same mean frequency, and can lie far from the usual one, which rests on the sound waves.", "The dispersion's lines are in the reciprocal axes of the conventional cell, and run from Γ up to the wave that doubles the primitive cell. A point with * is interpolated, which is least sure for the lowest branches, and can make a real mode imaginary."], "structure": {"cell": {"a": 3.08, "c": 23.174}, "sites": [["Ti", "4e", 0, 0, 0.1554], ["Ti", "4f", "1/3", "2/3", 0.0517], ["Ga", "2c", "1/3", "2/3", 0.25], ["C", "2a", 0, 0, 0], ["C", "4f", "1/3", "2/3", 0.6099]], "relaxed_in": "r²SCAN", "starting_structure": "a calculated one from the Materials Project"}, "values": {"has_imaginary_modes": false, "highest_frequency_cm-1": 722, "optical_frequencies_at_gamma_cm-1": [65, 65, 78, 78, 100, 110, 110, 129, 145, 145, 150, 150, 199, 219, 219, 220, 220, 221, 264, 272, 272, 272, 272, 331, 345, 440, 442, 513, 521, 600, 600, 600, 600, 605, 605, 605, 605, 619, 619, 619, 619, 622, 628, 697, 700], "frequencies_at_zone_boundary_cm-1": {"A": [37, 37, 37, 37, 58, 58, 99, 99, 99, 99, 148, 148, 148, 148, 166, 166, 219, 219, 219, 219, 247, 247, 272, 272, 272, 272, 338, 338, 441, 441, 517, 517, 600, 600, 600, 600, 605, 605, 605, 605, 619, 619, 619, 619, 625, 625, 699, 699], "M": [74, 74, 93, 94, 184, 184, 249, 251, 257, 259, 263, 267, 274, 278, 279, 288, 291, 293, 298, 300, 301, 312, 343, 344, 354, 359, 365, 366, 415, 417, 564, 566, 577, 580, 588, 588, 595, 595, 599, 599, 612, 612, 647, 648, 683, 684, 722, 722], "L": [74, 74, 94, 94, 184, 184, 250, 250, 258, 258, 264, 264, 279, 279, 280, 280, 292, 292, 300, 300, 306, 306, 343, 343, 357, 357, 366, 366, 416, 416, 564, 564, 579, 579, 588, 588, 595, 595, 599, 599, 612, 612, 648, 648, 683, 683, 722, 722]}, "dispersion_cm-1": {"(ζ, 0, 0)": {"ζ = 0": [0, 0, 0, 65, 65, 78, 78, 100, 110, 110, 129, 145, 145, 150, 150, 199, 219, 219, 220, 220, 221, 264, 272, 272, 272, 272, 331, 345, 440, 442, 513, 521, 600, 600, 601, 601, 605, 605, 605, 605, 619, 619, 619, 619, 622, 628, 697, 700], "ζ = 1/4": [91, 91, 101, 105, 153, 158, 181, 183, 187, 198, 203, 205, 213, 232, 247, 248, 255, 259, 269, 274, 291, 291, 301, 304, 311, 321, 352, 358, 407, 408, 548, 549, 570, 571, 590, 591, 604, 604, 618, 618, 618, 619, 641, 641, 651, 652, 680, 680], "ζ = 1/2": [74, 74, 93, 94, 184, 184, 249, 251, 257, 259, 263, 267, 274, 278, 279, 288, 291, 293, 298, 300, 301, 312, 343, 344, 354, 359, 365, 366, 415, 417, 564, 566, 577, 580, 588, 588, 595, 595, 599, 599, 612, 612, 647, 648, 683, 684, 722, 722]}, "(ζ, ζ, 0)": {"ζ = 0": [0, 0, 0, 65, 65, 78, 78, 100, 110, 110, 129, 145, 145, 150, 150, 199, 219, 219, 220, 220, 221, 264, 272, 272, 272, 272, 331, 345, 440, 442, 513, 521, 600, 600, 601, 601, 605, 605, 605, 605, 619, 619, 619, 619, 622, 628, 697, 700], "ζ = 1/3*": [98, 98, 104, 104, 185, 185, 276, 276, 279, 280, 280, 282, 289, 296, 300, 300, 301, 301, 313, 316, 334, 334, 337, 337, 360, 360, 360, 360, 377, 378, 573, 573, 574, 574, 585, 585, 625, 625, 626, 626, 650, 651, 652, 652, 676, 676, 676, 676], "ζ = 1/2": [74, 74, 93, 94, 184, 184, 249, 251, 257, 259, 263, 267, 274, 278, 279, 288, 291, 293, 298, 300, 301, 312, 343, 344, 354, 359, 365, 366, 415, 417, 564, 566, 577, 580, 588, 588, 595, 595, 599, 599, 612, 612, 647, 648, 683, 684, 722, 722]}, "(0, 0, ζ)": {"ζ = 0": [0, 0, 0, 65, 65, 78, 78, 100, 110, 110, 129, 145, 145, 150, 150, 199, 219, 219, 220, 220, 221, 264, 272, 272, 272, 272, 331, 345, 440, 442, 513, 521, 600, 600, 601, 601, 605, 605, 605, 605, 619, 619, 619, 619, 622, 628, 697, 700], "ζ = 1/4*": [19, 19, 29, 54, 54, 84, 88, 88, 107, 107, 144, 146, 146, 149, 149, 186, 219, 219, 220, 220, 232, 259, 272, 272, 272, 272, 333, 343, 440, 442, 514, 520, 600, 600, 600, 600, 605, 605, 605, 605, 619, 619, 619, 619, 623, 627, 698, 699], "ζ = 1/2": [37, 37, 37, 37, 58, 58, 99, 99, 99, 99, 148, 148, 148, 148, 166, 166, 219, 219, 219, 219, 247, 247, 272, 272, 272, 272, 338, 338, 441, 441, 517, 517, 600, 600, 600, 600, 605, 605, 605, 605, 619, 619, 619, 619, 625, 625, 699, 699]}}, "density_of_states": {"bin_width_cm-1": 40, "percent_of_modes": [0, 1, 8, 2, 6, 6, 13, 13, 8, 5, 2, 0, 0, 2, 12, 12, 8, 3, 0]}, "mean_frequency_cm-1": 391, "mean_frequency_by_element_cm-1": {"Ti": 301, "Ga": 130, "C": 599}, "debye_temperature_of_the_mean_frequency_K": 750, "widest_gap_cm-1": 71, "branch_groups": [{"branches": 28, "range_cm-1": [0, 369], "kinetic_energy_percent": {"Ti": 75, "Ga": 21}}, {"branches": 2, "range_cm-1": [377, 442], "kinetic_energy_percent": {"Ti": 99}}, {"branches": 18, "range_cm-1": [513, 722], "kinetic_energy_percent": {"C": 94}}], "zero_point_energy_meV_per_atom": 72.7, "vibrational_free_energy_meV_per_atom": {"50 K": 73, "100 K": 72, "200 K": 65, "298 K": 51, "600 K": -26, "1000 K": -183}, "vibrational_entropy_J_per_K_mol_atoms": {"50 K": 0.8, "100 K": 3.4, "200 K": 10.3, "298 K": 16.7, "600 K": 31.4, "1000 K": 43.4}, "isochoric_heat_capacity_J_per_K_mol_atoms": {"50 K": 1.9, "100 K": 6.3, "200 K": 13.9, "298 K": 18.3, "600 K": 22.9, "1000 K": 24.2}, "isochoric_specific_heat_at_298_K_J_per_g_K": 0.492, "mean_on_site_force_constant_N_per_m": {"Ti": 279, "Ga": 81, "C": 260}, "rms_displacement_along_one_axis_at_298_K_Å": {"Ti": 0.052, "Ga": 0.094, "C": 0.059}, "rms_displacement_along_one_axis_at_0_K_Å": {"Ti": 0.036, "Ga": 0.046, "C": 0.05}, "rms_displacement_by_axis_at_298_K_Å": {"Ti": {"c": 0.052, "perpendicular to c": 0.052}, "Ga": {"c": 0.06, "perpendicular to c": 0.107}, "C": {"c": 0.062, "perpendicular to c": 0.057}}}, "ground_state": {"method": "r²SCAN", "program": "dft", "energy_above_hull_meV_per_atom": 0, "magnetic_order": "none"}, "notes_on_the_results": {"notes": ["The zone's boundary is listed only where a wave doubles the cell. The softest mode there has 65% of its kinetic energy on Ti, 23% on Ga and 12% on C, and moves the atoms mostly perpendicular to c."]}, "run_times": {"this_property": ["r²SCAN single point, 66 runs: from 20 s (16 atoms, 1,024 k-points) to 15 min (64 atoms, 256 k-points) on 16 vCPUs, summing to 7.5 h.", "phonopy, phonon spectrum and thermal properties from given force constants (16 atoms): 2 s on 4 vCPUs (AMD EPYC).", "phonopy, phonon density of states from given force constants (16 atoms): 2 s on 4 vCPUs (AMD EPYC).", "phonopy, phonon dispersion from given force constants (16 atoms): 1 s on 4 vCPUs (AMD EPYC).", "Together these used 120 vCPU-hours."]}}